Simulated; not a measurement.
{"formula": "Au2Br3Cl", "space_group": "P-1", "property": "Bader charges", "method": {"name": "r²SCAN+rVV10, with Bader's analysis of the density", "program": "our DFT code", "known_error": "In our tests on over 100 crystals, our DFT code's and VASP's mean charges of an element differed by 0.01 e in the median, and by about 0.3 e at most, in perchlorates, where our DFT code's match a calculation with all the electrons."}, "notes": ["Sites are numbered by element in the order of the structure's list, and are given only where an element's atoms differ by 0.05 e or more.", "A Bader charge is not an oxidation state: in a salt it's usually smaller, and in an alloy it also counts how the atoms share the space.", "Our own script averages the atoms' charges, and gives any maximum of the density on a bond between two like atoms of a non-metal or metalloid to those atoms.", "The values leave out spin–orbit coupling."], "caution": "The crystal's structure or ground state is in some doubt; see the notes after the results.", "structure": {"cell": {"a": 3.914, "b": 7.856, "c": 11.43, "alpha": 83.53, "beta": 70.7, "gamma": 82.58}, "sites": [["Au", "2i", -0.1093, -0.0002, 0.3938], ["Au", "2i", 0.1672, 0.6601, 0.8734], ["Br", "2i", 0.0445, 0.6297, 0.1069], ["Br", "2i", 0.2589, 0.6916, 0.646], ["Br", "2i", 0.1187, 0.7012, 0.3834], ["Cl", "2i", 0.3904, 0.9188, 0.8648]], "relaxed_in": "r²SCAN+rVV10", "starting_structure": "a calculated one from the Alexandria database"}, "values": {"mean_charges_e": {"Au": 0.42, "Br": -0.16, "Cl": -0.38}, "charges_of_unlike_sites_e": {"Au1": 0.28, "Au2": 0.57, "Br1": -0.11, "Br2": -0.09, "Br3": -0.28}, "mean_basin_volumes_Å3": {"Au": 22.8, "Br": 29.7, "Cl": 29.4}}, "ground_state": {"method": "r²SCAN+rVV10", "program": "our DFT code", "energy_above_hull_meV_per_atom": 46, "magnetic_order": "none"}, "notes_on_the_results": {"notes": ["The remaining notes are on the crystal's structure and ground state.", "The crystal's relaxation moved far from the starting structure.", "In r²SCAN+rVV10, a gap as narrow as this crystal's is often half the real one, or less."]}, "run_times": {"this_property": ["Our DFT code, r²SCAN+rVV10 single point with Bader charges (12 atoms, 120 k-points): 22 s on 16 vCPUs (Intel Xeon)."]}}